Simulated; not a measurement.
{"formula": "KMgBi", "space_group": "P4/nmm", "property": "Seebeck coefficient against doping and temperature", "of": {"carriers": "holes"}, "method": {"name": "Boltzmann equation at a constant relaxation time, on HSE06's bands with spin–orbit coupling, as our own script fitted them to its levels and r²SCAN's", "program": "The DFT code and BoltzTraP2 26.3.1", "known_error": "In our tests on 16 doped crystals with gaps under 1 eV in r²SCAN, it missed 66 measured coefficients by 20 μV/K in the median, and nine in ten by under 70. Our checks add no k-points between the lines that a note describes, so a value can occasionally be off by several times what they show, above all where many bands cross near an edge, as in a supercell."}, "notes": ["The undoped values hang on the gap, and the coefficient above all on the assumption that electrons and holes have the same relaxation time. At 300 K they hold only for a perfect crystal, since a real one's defects can outnumber so few carriers.", "Each mass is that of one parabolic band with as many holes and the same conductivity or Seebeck coefficient. Those are of the holes alone, and count the undoped crystal's own among them.", "While one sign of carrier conducts, the coefficient depends on how the relaxation time changes with energy, and not on its length. The second set of values has scattering in proportion to the density of states, which in doped crystals missed measurements by more, nearly always falling short, and sometimes had the wrong sign.", "Doping only moves the Fermi level in the static crystal's bands, which is crude at 10²¹ per cm³. Phonon drag and polarons are left out, and whether the crystal can be so doped or so heated isn't calculated.", "The remaining notes are on the crystal's structure and ground state.", "The ground state's two gaps alone don't show whether spin–orbit coupling has inverted the bands.", "Without spin–orbit coupling, the gap in r²SCAN+rVV10 of a compound of Pb, Bi or Po can be far wider than the real one, as it is in PbTe and Bi₂Te₃.", "With spin–orbit coupling a gap in r²SCAN+rVV10 is usually too narrow, unless the bands are inverted, so it needn't be nearer the real one than the gap without."], "caution": "Some of these results are doubtful; see the notes after them.", "values": {"net_doping_per_cm3": [1e+18, 1e+19, 1e+20, 1e+21], "seebeck_coefficient_microvolt_per_K": {"300 K": [441, 243, 65, 31], "600 K": [451, 312, 129, 59], "900 K": [-36, 333, 185, 83]}, "seebeck_coefficient_with_scattering_by_density_of_states_microvolt_per_K": {"300 K": [426, 228, 38, 10], "600 K": [null, 263, 80, 14], "900 K": [-274, null, 113, 22]}, "seebeck_coefficient_by_axis_microvolt_per_K": {"a": {"300 K": [441, 243, 65, 30], "600 K": [466, 312, 128, 57], "900 K": [35, 342, 184, 81]}, "c": {"300 K": [null, null, 84, 73], "600 K": [null, null, 172, 115], "900 K": [-350, null, 262, 139]}}, "conductivity_over_relaxation_time_1e18_per_ohm_m_s": {"300 K": [0.09, 0.89, 7.1, 29], "600 K": [0.077, 0.71, 5.9, 28], "900 K": [0.24, 0.59, 4.9, 28]}, "conductivity_over_relaxation_time_by_axis_1e18_per_ohm_m_s": {"a": {"300 K": [0.13, 1.3, 11, 41], "600 K": [0.11, 1.1, 8.8, 41], "900 K": [0.29, 0.87, 7.3, 41]}, "c": {"300 K": [null, null, 0.23, 2.7], "600 K": [null, null, 0.2, 2.9], "900 K": [0.13, 0.042, 0.22, 3.0]}}, "undoped_seebeck_coefficient_microvolt_per_K": {"300 K": -432, "600 K": -227, "900 K": -168}, "undoped_seebeck_coefficient_with_scattering_by_density_of_states_microvolt_per_K": {"300 K": -735, "600 K": -365, "900 K": -244}, "undoped_seebeck_coefficient_by_axis_microvolt_per_K": {"a": {"300 K": null, "600 K": -167, "900 K": -120}, "c": {"300 K": null, "600 K": null, "900 K": -324}}, "undoped_conductivity_over_relaxation_time_1e18_per_ohm_m_s": {"300 K": null, "600 K": 0.043, "900 K": 0.3}, "undoped_conductivity_over_relaxation_time_by_axis_1e18_per_ohm_m_s": {"a": {"300 K": null, "600 K": 0.051, "900 K": 0.34}, "c": {"300 K": null, "600 K": null, "900 K": 0.21}}, "undoped_carriers_of_each_sign_per_cm3": {"300 K": 500000000000000.0, "600 K": 1.1e+17, "900 K": 9.2e+17}, "fermi_level_below_the_valence_band_top_eV": {"300 K": [-0.08, -0.02, 0.09, 0.37], "600 K": [-0.21, -0.09, 0.07, 0.36], "900 K": [-0.33, -0.18, 0.02, 0.34]}, "conductivity_mass_in_electron_masses": {"300 K": [0.31, 0.32, 0.4, 0.99], "600 K": [0.39, 0.4, 0.47, 0.99], "900 K": [0.49, 0.5, 0.57, 1.0]}, "seebeck_mass_in_electron_masses": {"300 K": [0.67, 0.64, 0.48, 1.0], "600 K": [0.57, 0.56, 0.53, 1.0], "900 K": [0.59, 0.59, 0.61, 0.97]}, "highest_power_factor_over_relaxation_time_1e10_W_per_m_K2_s": {"300 K": 5.9, "600 K": 11, "900 K": 19}, "doping_at_that_power_factor_per_cm3": {"300 K": 2e+19, "600 K": 5e+19, "900 K": 1e+21}, "seebeck_coefficient_at_that_power_factor_microvolt_per_K": {"300 K": 175, "600 K": 173, "900 K": 83}, "with_a_coefficient_of_at_least_100_microvolt_per_K": {"highest_power_factor_over_relaxation_time_1e10_W_per_m_K2_s": {"900 K": 18}, "doping_at_that_power_factor_per_cm3": {"900 K": 5e+20}, "seebeck_coefficient_at_that_power_factor_microvolt_per_K": {"900 K": 101}}, "gap_of_these_bands_eV": 0.46}, "structure": {"origin_choice": 2, "cell": {"a": 4.871, "c": 8.343}, "sites": [["K", "2c", 0.25, 0.25, 0.3505], ["Mg", "2a", 0.75, 0.25, 0], ["Bi", "2c", 0.25, 0.25, 0.7933]], "relaxed_in": "r²SCAN+rVV10", "starting_structure": "a calculated one from the Materials Project"}, "ground_state": {"method": "r²SCAN+rVV10", "program": "dft", "energy_above_hull_meV_per_atom": 0, "magnetic_order": "none"}, "notes_on_the_results": {"notes": ["The bands are r²SCAN's, corrected by a fit to HSE06's own levels at 51 k-points. Near the edges the fit misses a point that is left out of it by about 1 meV, on average.", "The bands have a gap of 0.46 eV, against a gap of 0.49 eV in r²SCAN with spin–orbit coupling.", "Within 0.3 eV of their top, the valence bands have maxima at Γ (one valley).", "The sums count the calculated bands' states within 1.2 eV of the band edges, with BoltzTraP2's limit on the Fermi function's argument (fd._FD_XMAX) set to 60. For the second set, our script finds the mean squared velocity at each energy in bins of 0.005 meV, on up to eight randomly shifted k-meshes.", "BoltzTraP2 interpolated the bands from 216 k-points that symmetry leaves distinct, and misses further points near the edges by about 1 meV. The crystal's lattice planes lie up to 8.3 Å apart, so each k-point near a band edge was put on a line of 12 across the zone, at right angles to those planes. As a check, the sums were repeated with lines of half as many, and with a Fourier series that is smoother from one line to the next, each time with other random shifts. That changes the given tables of Seebeck coefficients and conductivities by 5% or less, with a coefficient's size taken as at least 86 μV/K and at most 500. Any that it changes by over 5%, or doesn't give, is null, as is an axis's coefficient wherever its conductivity is. So is any mass or power factor that rests on one, or itself changes by over 10%, or whose best doping isn't settled. The values along an axis are null wherever it conducts under 2% as well as the best, since the fit's errors of a few meV can exceed the bands' own dispersion along it.", "The undoped crystal's own electrons and holes change the coefficient by 10 μV/K or more up to 10¹⁸ per cm³ at 600 K and up to 10¹⁹ at 900 K, and the second set's often at heavier doping and lower temperature too. Those values, of which some even have their sign reversed, hang on the gap, and on giving electrons and holes the same relaxation time.", "The values without an axis are for grains of all orientations side by side. It can conduct under 5% as well along c as it does at best, so the coefficient there is of little use, and a few carriers of the other sign can set it.", "The highest power factor is sought among the dopings of 10¹⁷ to 10²¹ per cm³ that give the coefficient the carriers' own sign, and leave the Fermi level within 0.5 eV of the gap. At 900 K it is still rising at one of those limits. At 900 K its coefficient is under 100 μV/K in size, so the carriers' own conduction of heat would leave a poor thermoelectric."]}, "run_times": {"this_property": ["r²SCAN single point, 2 runs (6 atoms): 6 s (75 k-points) and 6 s (192 k-points) on 4 vCPUs (AMD EPYC).", "r²SCAN single point with band energies, 3 runs (6 atoms, 75 k-points): from 5 s (bands at 12 k-points) to 10 s (bands at 59 k-points) on 4 vCPUs (AMD EPYC), summing to 21 s.", "r²SCAN+SOC single point with band energies, 3 runs (6 atoms, 75 k-points): from 8 s (bands at 30 k-points) to 10 s (bands at 59 k-points) on 16 vCPUs (AMD EPYC), summing to 27 s.", "r²SCAN+SOC single point with band energies, 2 runs (6 atoms, 75 k-points): 14 s (bands at 10 k-points) and 18 s (bands at 19 k-points) on 4 vCPUs (AMD EPYC).", "Gaussian-process model of a hybrid's correction to the bands, 3 runs: 1 s each on 4 vCPUs (Intel Xeon), summing to 3 s.", "HSE06+SOC single point with band energies, 2 runs (6 atoms, 32 k-points, light settings): 47 s (bands at 18 k-points) and 53 s (bands at 23 k-points) on 16 vCPUs (AMD EPYC).", "r²SCAN+SOC single point with band energies (6 atoms, 75 k-points, bands at 107 k-points): 26 s on 16 vCPUs (Intel Xeon).", "BoltzTraP2, band interpolation and Boltzmann transport, 3 runs (6 atoms, 5 bands): from 7 s (216 irreducible k-points) to 15 s (172 irreducible k-points) on 4 vCPUs (AMD EPYC), summing to 33 s.", "BoltzTraP2, band interpolation and search for valleys (6 atoms, 5 bands, 115 irreducible k-points): 5 s on 4 vCPUs (AMD EPYC).", "Together these used 48 vCPU-minutes."]}}